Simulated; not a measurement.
{"formula": "TlMnTeO6", "space_group": "P312", "property": "band gap", "method": {"name": "HSE06, without phonons or spin–orbit coupling", "program": "dft", "known_error": "In our tests HSE06 left no gap in two magnets that are measured to have one of about 1 eV or more."}, "notes": ["The calculation keeps the crystal's symmetry, so it could miss a gap that needs orbitals or charges to order, or atoms to pair.", "The remaining notes are on the crystal's structure and ground state.", "Without a U, r²SCAN can turn an insulating oxide or halide with moments into a metal.", "r²SCAN can give a metal moments that are too large, or that the real one lacks, and can choose the wrong order."], "values": {"band_gap_eV": 0.0}, "structure": {"cell": {"a": 5.099, "c": 5.194}, "sites": [["Tl", "1a", 0, 0, 0], ["Mn", "1d", "1/3", "2/3", 0.5], ["Te", "1f", "2/3", "1/3", 0.5], ["O", "6l", 0.0055, 0.3824, 0.705]], "relaxed_in": "r²SCAN", "starting_structure": "a calculated one from the Alexandria database"}, "ground_state": {"method": "r²SCAN", "program": "dft", "energy_above_hull_meV_per_atom": 34, "band_gap_eV": 0.0, "band_gap_with_spin_orbit_eV": 0.0, "magnetic_order": "ferromagnetic"}, "notes_on_the_results": {"notes": ["It isn't counted as a half-metal in HSE06: the minority spin has a gap of 1.11 eV, but the Fermi level lies at or beyond its lower edge.", "The remaining notes are on the crystal's structure and ground state.", "The crystal's relaxation began in space group C2 with 9 atoms in the primitive cell, and ended within 0.03 Å of the higher symmetry of space group P312."]}, "run_times": {"this_property": ["HSE06 single point with band energies, 2 runs (9 atoms, 135 k-points, bands at 2 k-points, spin-polarised): 87 to 92 s each on 16 vCPUs (Intel Xeon).", "PBEsol+U single point, 6 runs (9 atoms, 3×3×3 k-mesh, spin-polarised): 5 to 7 s each on 4 vCPUs, summing to 39 s.", "PBEsol+U search for the lowest filling of the orbitals (9 atoms, 3×3×3 k-mesh, spin-polarised, light settings): 6 s on 4 vCPUs (Intel Xeon).", "Together these used 51 vCPU-minutes."]}}